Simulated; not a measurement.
{"formula": "C21H16OS", "space_group": "P-1", "property": "effective masses", "method": {"name": "r²SCAN+rVV10 without spin–orbit coupling or phonons, as the bare bands' conductivity masses, averaged over each edge's carriers at 300 K", "program": "The DFT code and BoltzTraP2 26.3.1"}, "notes": ["A carrier's mass is the harmonic mean over directions.", "The distance to the next band is the least at one k-point, among the states within 0.1 eV of the edge.", "Values are capped at 50 mₑ. A heavier mass is only rough, and the interpolation's noise can make it far too light.", "Coordinates of k are in the reciprocal axes of the conventional cell.", "The remaining notes are on the crystal's structure and ground state.", "In a crystal of molecules, the gap in r²SCAN+rVV10 was typically 35 to 45% narrower than by G₀W₀ in our tests."], "values": {"electron_mass_mₑ": 4.9, "electron_masses_by_direction_mₑ": {"at 7° from [10−1]": 2.4, "at 10° from [111]": 5.6, "at 5° from b": 38}, "electron_density_of_states_mass_mₑ": 6.9, "effective_density_of_conduction_states_at_300_K_per_cm3": 4.5e+20, "conduction_bottom_at": "near k = (0.14, −0.35, 0.16)", "distance_to_the_next_conduction_band_eV": 0.01, "hole_mass_mₑ": 5.6, "hole_masses_by_direction_mₑ": {"at 6° from a": 2.3, "at 18° from b": 11, "at 2° from the normal to the ab plane": "over 50"}, "hole_density_of_states_mass_mₑ": 5.4, "effective_density_of_valence_states_at_300_K_per_cm3": 3.1e+20, "valence_top_at": "zone-boundary point k = (0, 0.5, 0)", "distance_to_the_next_valence_band_eV": 0.13}, "structure": {"cell": {"a": 8.901, "b": 9.15, "c": 11.583, "alpha": 112.58, "beta": 94.06, "gamma": 113.94}, "sites": [["C", "2i", 0.002, 0.2474, 0.4933], ["C", "2i", 0.0434, 0.2285, 0.3765], ["C", "2i", 0.0938, 0.4123, 0.604], ["C", "2i", 0.0919, 0.7694, 0.3343], ["C", "2i", 0.1185, 0.8695, 0.4648], ["C", "2i", 0.1118, 0.2478, 0.1311], ["C", "2i", 0.163, 0.6551, 0.1287], ["C", "2i", 0.1644, 0.2292, 0.0185], ["C", "2i", 0.1703, 0.8014, 0.235], ["C", "2i", 0.1768, 0.375, 0.3737], ["C", "2i", 0.2251, 0.5605, 0.6049], ["C", "2i", 0.2298, 0.3579, 0.2534], ["C", "2i", 0.2361, 0.6788, 0.0314], ["C", "2i", 0.2533, 0.9724, 0.2415], ["C", "2i", 0.2652, 0.5391, 0.4879], ["C", "2i", 0.3178, 0.8486, 0.038], ["C", "2i", 0.3263, 0.9949, 0.1434], ["C", "2i", 0.3364, 0.3196, 0.0256], ["C", "2i", 0.4037, 0.0569, 0.6651], ["C", "2i", 0.4022, 0.4495, 0.2592], ["C", "2i", 0.4549, 0.4305, 0.1467], ["H", "2i", -0.0231, 0.1788, 0.1237], ["H", "2i", 0.0223, 0.9, 0.7095], ["H", "2i", 0.0695, 0.1451, 0.9253], ["H", "2i", 0.1009, 0.5229, 0.1233], ["H", "2i", 0.2267, 0.5632, 0.9495], ["H", "2i", 0.2591, 0.0868, 0.3222], ["H", "2i", 0.2932, 0.6867, 0.6924], ["H", "2i", 0.3305, 0.9871, 0.7161], ["H", "2i", 0.3665, 0.6524, 0.4837], ["H", "2i", 0.3733, 0.8666, 0.961], ["H", "2i", 0.3872, 0.1273, 0.1485], ["H", "2i", 0.3783, 0.3034, 0.9379], ["H", "2i", 0.4103, 0.4992, 0.8455], ["H", "2i", 0.4617, 0.9814, 0.6063], ["H", "2i", 0.4968, 0.5317, 0.3525], ["H", "2i", 0.5037, 0.1892, 0.7356], ["O", "2i", 0.038, 0.4028, 0.7085], ["S", "2i", 0.2702, 0.0924, 0.5646]], "relaxed_in": "r²SCAN+rVV10", "starting_structure": "a measured one from the Crystallography Open Database"}, "ground_state": {"method": "r²SCAN+rVV10", "program": "dft", "energy_above_hull_meV_per_atom": 174, "magnetic_order": "none"}, "notes_on_the_results": {"notes": ["Holes, whose edge lies at the zone-boundary point k = (0, 0.5, 0): 2.30 mₑ at 6° from a, 10.7 at 18° from b and 99 at 2° from the normal to the ab plane, with a harmonic mean of 5.57. Their density-of-states mass, with all bands and valleys, is 5.38 mₑ. At the edge's own wavevector, the next band lies 0.28 eV lower. Among the states within 0.1 eV of the edge, that vertical distance falls to about 0.13 eV."], "on_the_method": {"known_error": "We have no test on crystals of molecules or on bands as narrow as its electrons' and holes', whose masses depend strongly on the functional, and whose real carriers often hop as small polarons."}}, "run_times": {"this_property": ["r²SCAN+rVV10 single point with band energies, 7 runs (78 atoms, 12 k-points): from 14 s (bands at 1 k-point) to 2.4 min (bands at 320 k-points) on 16 vCPUs (Intel Xeon), summing to 8.4 min.", "BoltzTraP2, band interpolation and Boltzmann transport (78 atoms, 5 bands, 541 irreducible k-points): 16 s on 4 vCPUs (AMD EPYC).", "Together these used 2.3 vCPU-hours."]}}